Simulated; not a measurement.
{"formula": "CaMg3O4", "space_group": "Cmmm", "property": "phonon spectrum", "method": {"name": "harmonic phonons by finite displacements in r²SCAN", "program": "The DFT code for the forces and phonopy 4.13 for the interpolation, with our own scripts for the force constants and sums", "known_error": "In our tests of r²SCAN on insulators without moments, the highest optical frequency at Γ, without any longitudinal shift, was typically 1.3% from the measured one (91 crystals) and the entropy at 298 K 1.2% (62), with nine in ten within about 6 and 4%, but one soft polar mode was 30% too low."}, "notes": ["The force constants are from frozen waves at 8 distinct wavevectors, on a superlattice that is at least 12 Å across.", "The LO–TO splitting is from Born charges and ε∞ found by perturbation theory with r²SCAN.", "The optical frequencies at Γ are without the shift of the longitudinal modes.", "The sums over the modes are given whether or not the crystal survives to each temperature, and leave out anharmonicity and thermal expansion.", "An instability between the calculated wavevectors could be missed, as could a weak one to a uniform strain.", "The Debye temperature is that of a Debye spectrum with the same mean frequency, and can lie far from the usual one, which rests on the sound waves.", "The dispersion's lines are in the reciprocal axes of the conventional cell, and run from Γ up to the wave that doubles the primitive cell. A point with * is interpolated, which is least sure for the lowest branches, and can make a real mode imaginary. At ζ = 0 the longitudinal modes have their shift for that direction.", "Wavevectors q are in the reciprocal axes of the conventional cell. After ≡ comes the shortest equivalent one.", "The remaining notes are on the crystal's structure and ground state.", "The gap in r²SCAN is typically 20 to 30% too narrow, by our tests."], "structure": {"cell": {"a": 6.194, "b": 8.747, "c": 3.089}, "sites": [["Ca", "2a", 0, 0, 0], ["Mg", "2b", 0.5, 0, 0], ["Mg", "4f", 0.25, 0.25, 0.5], ["O", "4h", 0.268, 0, 0.5], ["O", "4i", 0, 0.2588, 0]], "relaxed_in": "r²SCAN", "starting_structure": "a calculated one from the Alexandria database"}, "values": {"has_imaginary_modes": false, "highest_frequency_cm-1": 682, "optical_frequencies_at_gamma_cm-1": [208, 216, 238, 242, 243, 266, 266, 281, 288, 293, 303, 405, 410, 429, 442, 443, 485, 499, 500, 538, 592], "highest_longitudinal_frequency_at_gamma_cm-1": 682, "frequencies_at_zone_boundary_cm-1": {"q = (1/2, 1/2, 0)": [154, 155, 166, 169, 236, 253, 254, 275, 279, 281, 294, 298, 308, 319, 397, 417, 417, 438, 451, 455, 493, 531, 648, 653], "q = (1, 0, 0) ≡ (0, 1, 0)": [172, 182, 193, 207, 207, 238, 269, 280, 282, 288, 292, 295, 298, 362, 371, 376, 415, 437, 439, 472, 522, 559, 597, 628], "q = (0, 0, 1/2)": [198, 235, 257, 260, 265, 301, 301, 304, 332, 336, 341, 353, 362, 362, 372, 422, 429, 437, 475, 484, 486, 494, 549, 589], "q = (1, 0, 1/2)": [200, 216, 219, 226, 246, 250, 262, 276, 277, 288, 320, 333, 333, 416, 422, 422, 425, 465, 465, 501, 502, 520, 551, 585], "q = (1/2, 1/2, 1/2)": [209, 224, 242, 247, 271, 276, 283, 294, 309, 310, 314, 345, 374, 394, 413, 417, 445, 452, 454, 473, 479, 530, 554, 562]}, "dispersion_cm-1": {"(ζ, 0, 0)": {"ζ = 0": [0, 0, 0, 209, 216, 238, 242, 243, 266, 266, 287, 288, 303, 378, 405, 410, 429, 442, 485, 499, 499, 538, 592, 676], "ζ = 1/4*": [64, 76, 121, 212, 214, 225, 232, 256, 264, 273, 289, 300, 306, 396, 402, 413, 434, 438, 440, 460, 514, 546, 611, 669], "ζ = 1/2*": [124, 152, 207, 207, 213, 216, 230, 261, 267, 286, 290, 295, 354, 373, 377, 392, 417, 438, 441, 449, 504, 559, 627, 650], "ζ = 3/4*": [173, 185, 200, 202, 206, 226, 252, 272, 289, 292, 295, 303, 319, 327, 374, 388, 416, 436, 443, 484, 492, 561, 620, 628], "ζ = 1": [172, 182, 193, 207, 207, 238, 269, 280, 282, 288, 292, 295, 298, 362, 371, 376, 415, 437, 439, 472, 522, 559, 597, 628]}, "(0, ζ, 0)": {"ζ = 0": [0, 0, 0, 208, 216, 238, 242, 243, 266, 266, 281, 293, 303, 372, 410, 429, 442, 443, 466, 499, 500, 521, 592, 682], "ζ = 1/4*": [61, 64, 89, 210, 216, 240, 242, 252, 258, 272, 282, 294, 304, 367, 411, 432, 441, 442, 460, 473, 516, 516, 598, 677], "ζ = 1/2*": [114, 118, 169, 213, 213, 235, 246, 247, 272, 278, 281, 304, 305, 352, 413, 432, 436, 439, 445, 446, 522, 523, 604, 663], "ζ = 3/4*": [153, 159, 206, 209, 219, 235, 239, 260, 280, 284, 286, 302, 326, 333, 396, 402, 415, 438, 440, 462, 523, 544, 602, 641], "ζ = 1": [172, 182, 193, 207, 207, 238, 269, 280, 282, 288, 292, 295, 298, 362, 371, 376, 415, 437, 439, 472, 522, 559, 597, 628]}, "(0, 0, ζ)": {"ζ = 0": [0, 0, 0, 208, 216, 238, 242, 244, 266, 274, 281, 288, 293, 387, 405, 410, 429, 443, 485, 499, 500, 538, 592, 670], "ζ = 1/8*": [64, 74, 120, 209, 228, 237, 256, 262, 279, 287, 292, 296, 298, 402, 403, 424, 436, 440, 473, 483, 493, 532, 583, 664], "ζ = 1/4*": [124, 149, 216, 225, 248, 254, 269, 289, 290, 294, 296, 340, 346, 392, 430, 432, 440, 446, 458, 462, 475, 516, 559, 644], "ζ = 3/8*": [173, 218, 230, 259, 266, 285, 294, 299, 307, 325, 326, 347, 371, 381, 388, 424, 435, 447, 455, 484, 491, 495, 538, 614], "ζ = 1/2": [198, 235, 257, 260, 265, 301, 301, 304, 332, 336, 341, 353, 362, 362, 372, 422, 429, 437, 475, 484, 486, 494, 549, 589]}}, "density_of_states": {"bin_width_cm-1": 40, "percent_of_modes": [0, 0, 1, 2, 4, 11, 13, 15, 8, 6, 13, 9, 6, 4, 3, 3, 1]}, "mean_frequency_cm-1": 358, "mean_frequency_by_element_cm-1": {"Ca": 298, "Mg": 310, "O": 410}, "debye_temperature_of_the_mean_frequency_K": 688, "widest_gap_cm-1": 0, "zero_point_energy_meV_per_atom": 66.7, "vibrational_free_energy_meV_per_atom": {"50 K": 67, "100 K": 66, "200 K": 60, "298 K": 48, "600 K": -28, "1000 K": -185}, "vibrational_entropy_J_per_K_mol_atoms": {"50 K": 0.2, "100 K": 2.1, "200 K": 9.1, "298 K": 16.0, "600 K": 31.2, "1000 K": 43.4}, "isochoric_heat_capacity_J_per_K_mol_atoms": {"50 K": 0.8, "100 K": 5.6, "200 K": 14.9, "298 K": 19.3, "600 K": 23.3, "1000 K": 24.3}, "isochoric_specific_heat_at_298_K_J_per_g_K": 0.874, "mean_on_site_force_constant_N_per_m": {"Ca": 241, "Mg": 153, "O": 172}, "rms_displacement_along_one_axis_at_298_K_Å": {"Ca": 0.06, "Mg": 0.071, "O": 0.069}, "rms_displacement_along_one_axis_at_0_K_Å": {"Ca": 0.041, "Mg": 0.05, "O": 0.054}, "rms_displacement_by_axis_at_298_K_Å": {"Ca": {"a": 0.06, "b": 0.06, "c": 0.059}, "Mg": {"a": 0.07, "b": 0.07, "c": 0.071}, "O": {"a": 0.069, "b": 0.07, "c": 0.069}}}, "ground_state": {"method": "r²SCAN", "program": "dft", "energy_above_hull_meV_per_atom": 97, "magnetic_order": "none"}, "notes_on_the_results": {"notes": ["The zone's boundary is listed only where a wave doubles the cell. The softest mode there has 45% of its kinetic energy on Ca, 34% on Mg and 21% on O, and moves the atoms mostly along c. Mg moves furthest.", "The spectrum has no gap wider than 6 cm⁻¹."]}, "run_times": {"this_property": ["r²SCAN single point, 41 runs: from 6 s (8 atoms, 128 k-points) to 16 s (16 atoms, 64 k-points) on 4 vCPUs (AMD EPYC), summing to 8.2 min.", "r²SCAN single point, 14 runs (32 atoms, 32 k-points): 8 to 13 s each on 16 vCPUs (AMD EPYC), summing to 2.2 min.", "r²SCAN DFPT permittivity and Born charges with their ground state (8 atoms, 120 k-points, further k-points of its own for the field's response): 11 s on 4 vCPUs (AMD EPYC).", "phonopy, phonon spectrum and thermal properties from given force constants (8 atoms): 2 s on 4 vCPUs (Intel Xeon).", "phonopy, phonon density of states from given force constants (8 atoms): 2 s on 4 vCPUs (Intel Xeon).", "phonopy, phonon dispersion from given force constants (8 atoms): 1 s on 4 vCPUs (Intel Xeon).", "Together these used 69 vCPU-minutes."]}}